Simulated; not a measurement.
{"formula": "SrRuIrGe2", "space_group": "I-4m2", "property": "electric field gradients and quadrupole couplings", "method": {"name": "r²SCAN", "program": "dft", "known_error": "These runs use's own PAW data, which differ from the ground state's."}, "notes": ["The gradients are for atoms at rest. Vzz is the tensor's principal value of largest size. A coupling is the size of eQVzz/h, for the isotope's tabulated quadrupole moment Q (Stone, IAEA, INDC(NDS)-0833, 2021).", "Spin–orbit coupling is left out, which can move the gradients at and beside Ir. In our tests it moved some heavy elements' by next to nothing, and Bi's in Bi₂Se₃ by over half."], "caution": "Some of these results are doubtful; see the notes after them.", "structure": {"cell": {"a": 4.26, "c": 10.531}, "sites": [["Sr", "2a", 0, 0, 0], ["Ru", "2c", 0, 0.5, 0.25], ["Ir", "2d", 0, 0.5, 0.75], ["Ge", "4e", 0, 0, 0.3635]], "relaxed_in": "r²SCAN", "starting_structure": "a calculated one from the Alexandria database"}, "values": {"sites": {"Sr": {"Vzz_1e21_V_per_m2": -7.42, "asymmetry": 0.0, "isotope": "87Sr", "quadrupole_coupling_size_MHz": 54.8, "highest_NQR_line_MHz": 9.13}, "Ru": {"Vzz_1e21_V_per_m2": 2.3, "asymmetry": 0.0, "isotope": "101Ru", "quadrupole_coupling_size_MHz": 25.6, "highest_NQR_line_MHz": 7.67}, "Ir": {"Vzz_1e21_V_per_m2": 14.6, "asymmetry": 0.0, "Vzz_axis": "along c", "isotope": "191Ir", "quadrupole_coupling_size_MHz": 288, "highest_NQR_line_MHz": 144}, "Ge": {"Vzz_1e21_V_per_m2": 7.99, "asymmetry": 0.27, "isotope": "73Ge", "quadrupole_coupling_size_MHz": 37.9, "highest_NQR_line_MHz": 6.28}}}, "ground_state": {"method": "r²SCAN", "program": "dft", "energy_above_hull_meV_per_atom": 0, "magnetic_order": "none"}, "notes_on_the_results": {"notes": ["By Löwdin's projections in the DFT code, Ir's d orbitals hold 8.11 electrons, and dxy + dx²−y² − (dxz + dyz)/2 − dz² is −0.19, with z along the axis of Vzz. These counts move charge from anions to cations, so they compare only between sites with like neighbours, and to about 0.03 electron. A positive imbalance makes Vzz more positive, but uneven p orbitals, which aren't counted, often outweigh it.", "The gradient at Ir is less sure than the known error says.", "At Sr, Ru and Ge, a coarser mesh of k-points may change the gradient by up to a quarter, or by 0.04 × 10²¹ V/m² where it is small."]}, "run_times": {"this_property": ["r²SCAN single point with electric field gradients (5 atoms, 4,000 k-points): 43 s on 4 vCPUs (Intel Xeon).", "r²SCAN single point with electric field gradients on a coarser k-mesh as a check (5 atoms, 1,944 k-points): 36 s on 4 vCPUs (Intel Xeon).", "r²SCAN single point (5 atoms, 864 k-points): 21 s on 4 vCPUs (AMD EPYC).", "Together these used 6.7 vCPU-minutes."]}}